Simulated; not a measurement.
{"formula": "Cs3Na2ScF9", "space_group": "P-3m1", "property": "band gap", "method": {"name": "HSE06, without phonons or spin–orbit coupling", "program": "dft", "known_error": "In our tests HSE06 and r²SCAN disagreed on which magnets are half-metals, as on Co₂MnSi and Co₂FeSi, and we have no test of one spin's gap against measurement."}, "notes": ["HSE06 exaggerates a metal's splitting of the spins, and can make a half-metal of one that really has no such gap, or no moments.", "The calculation keeps the crystal's symmetry, so it could miss a gap that needs orbitals or charges to order, or atoms to pair.", "The remaining notes are on the crystal's structure and ground state.", "r²SCAN can give a metal moments that are too large, or that the real one lacks, and can choose the wrong order."], "caution": "The crystal's structure or ground state is in some doubt; see the notes after the results.", "values": {"band_gap_eV": 0.0, "gap_of_one_spin_eV": 9.59, "sizes_of_the_largest_moments_within_atomic_spheres_μB": {"F": 0.34}}, "structure": {"cell": {"a": 6.205, "c": 7.838}, "sites": [["Cs", "1a", 0, 0, 0], ["Cs", "2d", "1/3", "2/3", 0.3245], ["Na", "2d", "1/3", "2/3", 0.8099], ["Sc", "1b", 0, 0, 0.5], ["F", "3e", 0.5, 0, 0], ["F", "6i", 0.1542, 0.8458, 0.6489]], "relaxed_in": "r²SCAN", "starting_structure": "a calculated one from the Alexandria database"}, "ground_state": {"method": "r²SCAN", "program": "dft", "energy_above_hull_meV_per_atom": 34, "band_gap_eV": 0.0, "magnetic_order": "ferromagnetic", "kind_of_order_is_decided_in_this_method": false}, "notes_on_the_results": {"notes": ["It is a half-metal in HSE06: the majority spin has a gap of 9.59 eV, with the Fermi level about 1.3 eV above the gap's lower edge.", "In r²SCAN it is a half-metal too.", "The remaining notes are on the crystal's structure and ground state.", "The magnetic order is undecided, since the lowest states are too close to rank with confidence.", "The ground state's Fermi level lies about 0.1 eV below a gap of about 7.4 eV, with 1 hole between them for every 15 atoms. The crystal's carriers and moments are those of holes in its anions' p bands. A functional without exact exchange spreads such holes too far, and so can a hybrid on the same symmetric structure. A real crystal would probably trap them, on single anions or in bonds between two, and not be a magnetic metal."]}, "run_times": {"this_property": ["HSE06 single point with band energies (15 atoms, 72 k-points, bands at 3 k-points, spin-polarised): 80 s on 16 vCPUs (Intel Xeon)."]}}